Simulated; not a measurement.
{"formula": "KCuInCl5", "space_group": "C2/c", "property": "relaxed structure and formation energy", "method": {"name": "r²SCAN+rVV10", "program": "dft"}, "notes": ["A learned potential took the relaxation's first steps, and DFT finished it. No distortion of lower symmetry was looked for, except any that an order of spins or orbitals brings, so the crystal may be unstable against one.", "The hull is built from a list of measured and predicted phases of these elements, in the same method. Most of those were relaxed by a learned potential and then loosely by DFT, which in a few left the potential's cell as it was.", "In our tests the cohesive energies of 22 transition metals missed by 0.4 eV per atom on average, and a compound carries its elements' errors in proportion.", "A label such as Cl1 counts that element's sites, in the structure's order.", "The formation energy is relative to bcc K, fcc Cu, fcc In and Cl₂ molecules.", "Our list of phases has no other structure of this formula, so none was compared.", "r²SCAN binds monovalent Cu in halides too weakly against divalent Cu and the metal, by 0.3 to 0.5 eV for each Cu atom in our tests against measurement. So it makes the real CuCl, CuBr and CuI unstable, and halides with less Cu too stable.", "r²SCAN+rVV10 puts Cu's and Ag's filled d levels too high, so such a compound's gap is typically 1 to 2 eV too narrow, and can close."], "values": {"formation_energy_eV_per_atom": -1.462, "energy_above_hull_meV_per_atom": 24, "cohesive_energy_eV_per_atom": 3.24, "band_gap_eV": 1.19, "gap_is_direct": false, "least_direct_gap_eV": 1.21, "density_g_per_cm3": 3.19, "volume_Å3_per_atom": 25.66, "magnetic_order": "none", "dimensions_of_bonding": 3, "is_polar": false, "nearest_neighbours_Å": {"Cu–Cl": 2.27, "In–Cl": 2.53, "K–Cl": 3.06}, "neighbours": {"K": "9 Cl (5 at 3.06 to 3.10 and 4 at 3.58 to 3.89 Å) and 1 Cu at 3.77 Å", "Cu": "4 Cl (2 at 2.27 and 2 at 2.34 Å) [CuCl₄ tetrahedron, angles 99 to 117°]", "In": "6 Cl (2 at 2.53 and 4 at 2.54 Å) [InCl₆ octahedron, angles 84 to 96°]", "Cl1": "2 In at 2.54 Å (136° apart) and 1 K at 3.08 Å", "Cl2": "1 Cu at 2.27 Å, 1 In at 2.53 Å (Cu–Cl–In 122°) and 2 K at 3.06 and 3.58 Å", "Cl3": "1 Cu at 2.34 Å, 1 In at 2.54 Å (Cu–Cl–In 134°) and 2 K at 3.10 and 3.89 Å"}, "lowest_mixture_of_other_formulas": [{"formula": "K3InCl6", "space_group": "P2_1/c", "share_of_atoms": 0.417, "formation_energy_eV_per_atom": -2.017, "structure_is_from": "the Materials Project"}, {"formula": "InCl3", "space_group": "C2/m", "share_of_atoms": 0.333, "formation_energy_eV_per_atom": -1.461, "structure_is_by_analogy": true}, {"formula": "Cu3Cl4", "space_group": "I-42m", "share_of_atoms": 0.219, "formation_energy_eV_per_atom": -0.725, "structure_is_from": "OQMD"}, {"formula": "Cu", "share_of_atoms": 0.031}], "energy_above_that_mixture_meV_per_atom": 24}, "structure": {"cell": {"a": 8.314, "b": 11.27, "c": 9.434, "beta": 111.74}, "sites": [["K", "4e", 0, 0.3567, 0.25], ["Cu", "4e", 0, 0.691, 0.25], ["In", "4a", 0, 0, 0], ["Cl", "4e", 0, 0.0839, 0.25], ["Cl", "8f", 0.1143, 0.2023, 0.6057], ["Cl", "8f", 0.1921, 0.4274, 0.9413]], "relaxed_in": "r²SCAN+rVV10", "before_relaxation": {"source": "a calculated one from the Alexandria database", "space_group": "C2/c", "cell": {"a": 8.605, "b": 11.619, "c": 9.761, "beta": 113.61}, "sites": [["K", "4e", 0, 0.3459, 0.25], ["Cu", "4e", 0, 0.6924, 0.25], ["In", "4a", 0, 0, 0], ["Cl", "4e", 0, 0.0773, 0.25], ["Cl", "8f", 0.1034, 0.2027, 0.6039], ["Cl", "8f", 0.1913, 0.4341, 0.9255]]}}, "notes_on_the_results": {"notes": ["Through its 4 Cl, Cu shares corners with 4 In. Through its 6 Cl, In shares corners with 4 Cu and 2 In (In–Cl–In 136°). That count leaves out K.", "No lower state came from starting with parallel or opposed spins.", "The band gap is indirect, from a point near k = (0.09, 0, 0.09) to Γ. At their nearest, the two edges' k-points lie 0.11 Å⁻¹ apart. The least direct gap lies at Γ. Here k is in the reciprocal axes of the conventional cell."], "on_the_method": {"known_error": "On compounds with a large volume per atom in our tests, it missed measured formation enthalpies by 0.06 eV per atom and volumes by 1.7% on average. Its competing phases and elements may have used any of our builds. Put on one zero, their energies agreed within 0.13 meV per atom in nine of ten, but about one magnetic run in fifty ended in another state."}}, "run_times": {"relaxation_and_ground_state": ["The learned potential PET-MAD, first guess at the structure, which DFT may not use (16 atoms): 19 s on 4 vCPUs (AMD EPYC).", "r²SCAN+rVV10 single point, 3 runs (16 atoms): from 9 s (18 k-points, light settings) to 28 s (24 k-points, spin-polarised) on 4 vCPUs (Intel Xeon), summing to 56 s.", "r²SCAN+rVV10 single point (16 atoms, 96 k-points): 9 s on 16 vCPUs (Intel Xeon).", "r²SCAN+rVV10 relaxation (16 atoms, 24 k-points, 6 steps): 25 s on 16 vCPUs (Intel Xeon).", "r²SCAN+rVV10 single point with band energies, 2 runs (16 atoms, 24 k-points): 7 s (bands at 45 k-points) and 7 s (bands at 30 k-points) on 16 vCPUs (Intel Xeon).", "r²SCAN+rVV10 single point with band energies (16 atoms, 24 k-points, bands at 11 k-points): 26 s on 4 vCPUs (Intel Xeon).", "Together these used 20 vCPU-minutes."]}}